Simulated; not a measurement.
{"formula": "C8H8Br2N2O3", "space_group": "Cc", "property": "electric field gradients and quadrupole couplings", "method": {"name": "r²SCAN+rVV10", "program": "dft", "known_error": "In our tests on 74 crystals, 83 quadrupole couplings of various elements lay typically 10% from the measured ones, and within 25% four times in five, though small ones can be far off."}, "notes": ["The gradients are for atoms at rest. Vzz is the tensor's principal value of largest size. A coupling is the size of eQVzz/h, for the isotope's tabulated quadrupole moment Q (Stone, IAEA, INDC(NDS)-0833, 2021). A site's number counts its element's sites in the structure's order.", "Our tests had no ²H, and no ¹⁴N in a molecule. Where water or a CH₃, NH₃ or NH₄ group turns, a measured coupling is an average, and can be far smaller.", "The remaining notes are on the crystal's structure and ground state.", "In a crystal of molecules, the gap in r²SCAN+rVV10 was typically 35 to 45% narrower than by G₀W₀ in our tests."], "caution": "Some of these results are doubtful; see the notes after them.", "structure": {"cell": {"a": 6.517, "b": 15.88, "c": 9.658, "beta": 92.55}, "sites": [["C", "4a", 0, 0.0317, 0], ["C", "4a", 0.0797, 0.1489, 0.1498], ["C", "4a", 0.1235, 0.194, 0.9117], ["C", "4a", 0.1845, 0.2807, 0.8939], ["C", "4a", 0.231, 0.0552, 0.9938], ["C", "4a", 0.2375, 0.1476, 0.0365], ["C", "4a", 0.3943, 0.3195, 0.4434], ["C", "4a", 0.4024, 0.3861, 0.5568], ["H", "4a", 0.0485, 0.2111, 0.1911], ["H", "4a", 0.1215, 0.1064, 0.235], ["H", "4a", 0.1532, 0.162, 0.814], ["H", "4a", 0.2882, 0.0425, 0.8919], ["H", "4a", 0.2555, 0.3965, 0.603], ["H", "4a", 0.3421, 0.4566, 0.8741], ["H", "4a", 0.3894, 0.1731, 0.0611], ["H", "4a", 0.4764, 0.4819, 0.0759], ["O", "4a", 0.0868, 0.3653, 0.3345], ["O", "4a", 0.3327, 0.3317, 0.2015], ["O", "4a", 0.4216, 0.4915, 0.3675], ["N", "4a", 0.2372, 0.3491, 0.8774], ["N", "4a", 0.261, 0.3421, 0.3144], ["Br", "4a", 0.2629, 0.2166, 0.5087], ["Br", "4a", 0.4072, 0.0129, 0.6202]], "relaxed_in": "r²SCAN+rVV10", "starting_structure": "a measured one from the Crystallography Open Database"}, "values": {"sites": {"C1": {"Vzz_1e21_V_per_m2": 2.71, "asymmetry": 0.68}, "C2": {"Vzz_1e21_V_per_m2": 1.24, "asymmetry": 0.88}, "C3": {"Vzz_1e21_V_per_m2": -1.73, "asymmetry": 0.98}, "C4": {"Vzz_1e21_V_per_m2": -3.59, "asymmetry": 0.04}, "C5": {"Vzz_1e21_V_per_m2": 4.13, "asymmetry": 0.22}, "C6": {"Vzz_1e21_V_per_m2": 1.77, "asymmetry": 0.64}, "C7": {"Vzz_1e21_V_per_m2": -3.53, "asymmetry": 0.66}, "C8": {"Vzz_1e21_V_per_m2": 1.58, "asymmetry": 0.71}, "H1": {"Vzz_1e21_V_per_m2": 2.8, "asymmetry": 0.02, "isotope": "2H", "quadrupole_coupling_size_MHz": 0.193, "highest_NQR_line_MHz": 0.146}, "H2": {"Vzz_1e21_V_per_m2": 2.73, "asymmetry": 0.01, "isotope": "2H", "quadrupole_coupling_size_MHz": 0.188, "highest_NQR_line_MHz": 0.142}, "H3": {"Vzz_1e21_V_per_m2": 2.56, "asymmetry": 0.05, "isotope": "2H", "quadrupole_coupling_size_MHz": 0.177, "highest_NQR_line_MHz": 0.135}, "H4": {"Vzz_1e21_V_per_m2": 2.69, "asymmetry": 0.05, "isotope": "2H", "quadrupole_coupling_size_MHz": 0.186, "highest_NQR_line_MHz": 0.142}, "H5": {"Vzz_1e21_V_per_m2": 2.75, "asymmetry": 0.04, "isotope": "2H", "quadrupole_coupling_size_MHz": 0.19, "highest_NQR_line_MHz": 0.145}, "H6": {"Vzz_1e21_V_per_m2": 3.48, "asymmetry": 0.17, "isotope": "2H", "quadrupole_coupling_size_MHz": 0.24, "highest_NQR_line_MHz": 0.191}, "H7": {"Vzz_1e21_V_per_m2": 2.78, "asymmetry": 0.04, "isotope": "2H", "quadrupole_coupling_size_MHz": 0.192, "highest_NQR_line_MHz": 0.146}, "H8": {"Vzz_1e21_V_per_m2": 2.59, "asymmetry": 0.05, "isotope": "2H", "quadrupole_coupling_size_MHz": 0.179, "highest_NQR_line_MHz": 0.137}, "O1": {"Vzz_1e21_V_per_m2": -21.7, "asymmetry": 0.65, "isotope": "17O", "quadrupole_coupling_size_MHz": 13.5, "highest_NQR_line_MHz": 3.77}, "O2": {"Vzz_1e21_V_per_m2": -22.4, "asymmetry": 0.56, "isotope": "17O", "quadrupole_coupling_size_MHz": 13.9, "highest_NQR_line_MHz": 3.95}, "O3": {"Vzz_1e21_V_per_m2": 16.4, "asymmetry": 0.95, "isotope": "17O", "quadrupole_coupling_size_MHz": 10.2, "highest_NQR_line_MHz": 2.71}, "N1": {"Vzz_1e21_V_per_m2": -7.3, "asymmetry": 0.09, "isotope": "14N", "quadrupole_coupling_size_MHz": 3.61, "highest_NQR_line_MHz": 2.79}, "N2": {"Vzz_1e21_V_per_m2": -2.46, "asymmetry": 0.14, "isotope": "14N", "quadrupole_coupling_size_MHz": 1.22, "highest_NQR_line_MHz": 0.954}, "Br1": {"Vzz_1e21_V_per_m2": 84.4, "asymmetry": 0.07, "Vzz_axis": "towards a neighbouring C", "isotope": "79Br", "quadrupole_coupling_size_MHz": 630, "highest_NQR_line_MHz": 315}, "Br2": {"Vzz_1e21_V_per_m2": 71.4, "asymmetry": 0.06, "Vzz_axis": "towards a neighbouring C", "isotope": "79Br", "quadrupole_coupling_size_MHz": 533, "highest_NQR_line_MHz": 267}}}, "ground_state": {"method": "r²SCAN+rVV10", "program": "dft", "energy_above_hull_meV_per_atom": 472, "magnetic_order": "none"}, "notes_on_the_results": {"notes": ["By Löwdin's projections, Br1's p orbital along the axis of Vzz holds 1.15 electrons, and the two across it 1.95 each on average; Br2's p orbital along the axis of Vzz holds 1.22 electrons, and the two across it 1.95 each on average. These counts move charge from anions to cations, so they compare only between sites with like neighbours, and to about 0.03 electron. In our tests such counts followed large changes of a gradient, but not always those of about 10%.", "Where the asymmetry is near 1, Vzz's sign and axis say little."]}, "run_times": {"this_property": ["r²SCAN+rVV10 single point with electric field gradients (46 atoms, 80 k-points): 31 s on 16 vCPUs (AMD EPYC).", "r²SCAN+rVV10 single point (46 atoms, 80 k-points): 36 s on 16 vCPUs (AMD EPYC).", "Together these used 18 vCPU-minutes."]}}